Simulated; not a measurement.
{"formula": "Cs2CaNb2O7", "space_group": "I4/mmm", "property": "relaxed structure and formation energy", "method": {"name": "r²SCAN", "program": "dft", "known_error": "On oxides and halides in our tests, it missed measured formation enthalpies by 0.07 eV per atom and volumes by 1% on average. Its competing phases and elements may have used any of our builds. Put on one zero, their energies agreed within 0.13 meV per atom in nine of ten, but about one magnetic run in fifty ended in another state."}, "notes": ["The hull is built from a list of measured and predicted phases of these elements, in the same method. Most of those were relaxed by a learned potential and then loosely by DFT, which in a few left the potential's cell as it was.", "In our tests the cohesive energies of 22 transition metals missed by 0.4 eV per atom on average, and a compound carries its elements' errors in proportion.", "A label such as O1 counts that element's sites, in the structure's order.", "The formation energy is relative to bcc Cs, fcc Ca, bcc Nb and O₂ molecules.", "Our list of phases has no other structure of this formula, so none was compared.", "The gap in r²SCAN is typically 20 to 30% too narrow, by our tests."], "values": {"formation_energy_eV_per_atom": -2.797, "energy_above_hull_meV_per_atom": 38, "cohesive_energy_eV_per_atom": 5.81, "band_gap_eV": 1.94, "gap_is_direct": false, "least_direct_gap_eV": 2.59, "density_g_per_cm3": 5.21, "volume_Å3_per_atom": 16.04, "magnetic_order": "none", "dimensions_of_bonding": 3, "is_polar": false, "nearest_neighbours_Å": {"Nb–O": 1.85, "Ca–O": 2.71, "Cs–O": 2.91}, "neighbours": {"Cs": "9 O (4 at 2.91, 4 at 3.38 and 1 at 3.54 Å)", "Ca": "12 O (8 at 2.71 and 4 at 2.83 Å) [CaO₁₂ cuboctahedron]", "Nb": "6 O (1 at 1.85, 4 at 2.01 and 1 at 2.04 Å) [NbO₆ octahedron, angles 84 to 96°]", "O1": "2 Nb at 2.04 Å (180° apart) and 4 Ca at 2.83 Å", "O2": "1 Nb at 1.85 Å and 5 Cs (4 at 2.91 and 1 at 3.54 Å)", "O3": "2 Nb at 2.01 Å (168° apart), 2 Ca at 2.71 Å and 2 Cs at 3.38 Å"}, "shortest_distances_of_other_pairs_Å": {"Ca–Nb": 3.49, "Cs–Nb": 3.79}, "lowest_mixture_of_other_formulas": [{"formula": "CsCa2Nb3O10", "space_group": "Pnma", "share_of_atoms": 0.667, "formation_energy_eV_per_atom": -3.065, "structure_is_from": "the Materials Project"}, {"formula": "Cs3NbO4", "space_group": "Pnma", "share_of_atoms": 0.333, "formation_energy_eV_per_atom": -2.375, "structure_is_from": "Alexandria"}], "energy_above_that_mixture_meV_per_atom": 38}, "structure": {"cell": {"a": 4.009, "c": 23.957}, "sites": [["Cs", "4e", 0, 0, 0.19], ["Ca", "2a", 0, 0, 0], ["Nb", "4e", 0, 0, 0.415], ["O", "2b", 0, 0, 0.5], ["O", "4e", 0, 0, 0.3376], ["O", "8g", 0, 0.5, 0.0764]], "relaxed_in": "r²SCAN", "before_relaxation": {"source": "a guess, made by putting other elements into a structure that a learned potential had relaxed, and scaling its cell", "space_group": "I4/mmm", "cell": {"a": 4.087, "c": 22.952}, "sites": [["Cs", "4e", 0, 0, 0.1907], ["Ca", "2a", 0, 0, 0], ["Nb", "4e", 0, 0, 0.4073], ["O", "2b", 0, 0, 0.5], ["O", "4e", 0, 0, 0.325], ["O", "8g", 0, 0.5, 0.0844]]}}, "notes_on_the_results": {"notes": ["DFT reaches this structure both by itself and after a learned potential has taken the relaxation's first steps. No distortion of lower symmetry was looked for, except any that an order of spins or orbitals brings, so the crystal may be unstable against one.", "Through its 12 O, Ca shares faces with 4 Ca and 8 Nb, and corners with 4 Ca. Through its 6 O, Nb shares faces with 4 Ca, and corners with 5 Nb (Nb–O–Nb 168 to 180°). That count leaves out Cs.", "The strongest bonds, judged by their lengths, form a three-dimensional network, which would be layers without the Cs–O bonds of 3.54 Å or more.", "No moments survive from a start with parallel spins.", "The band gap is indirect, from the zone-boundary point k = (0.5, 0.5, 0) to Γ. The least direct gap lies at Γ. Here k is in the reciprocal axes of the conventional cell."]}, "run_times": {"relaxation_and_ground_state": ["The learned potential PET-MAD, first guess at the structure, which DFT may not use (12 atoms): 13 s on 4 vCPUs (AMD EPYC).", "r²SCAN single point, 3 runs (12 atoms): from 7 s (49 k-points, spin-polarised) to 12 s (243 k-points) on 4 vCPUs, summing to 31 s.", "r²SCAN relaxation, 2 runs (12 atoms, 49 k-points, 7 steps): 14 to 15 s each on 4 vCPUs (Intel Xeon).", "r²SCAN single point with band energies, 2 runs (12 atoms, 49 k-points): 10 s (bands at 11 k-points) and 18 s (bands at 45 k-points) on 4 vCPUs (Intel Xeon).", "Together these used 6.7 vCPU-minutes."]}}